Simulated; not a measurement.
{"formula": "Cu2ZnSiS4", "space_group": "Pmn2_1", "property": "point defect", "of": {"defect": "Cu vacancy"}, "method": {"name": "r²SCAN supercell at one k-point, searched from several starting structures in PBEsol, corrected for its size, and set against HSE06's band edges", "program": "VASP 6.6.1, with our DFT code for the band edges and the permittivity, and pydefect 0.10.1 for the correction", "known_error": "This sort of defect wasn't checked systematically, but donors' levels deeper than 0.1 eV were 0.4 eV from measured ones on average, and anion vacancies' 0.6 eV; formation energies were 0.5 eV off for Schottky and Frenkel pairs, nearly all in halides, and a like calculation of neutral oxygen vacancies was 0.8 eV off."}, "notes": ["Charges from +1 to −1 were calculated, in a supercell of 64 atoms whose images lie 11.5 Å apart. There, at one mean-value k-point, away from Γ, VASP relaxed six defect structures with PBEsol, and then, with r²SCAN, the best at each charge that the defect held. A relaxation stops, often at its first step in the second functional, once it is predicted to gain under 4 meV more in the first or 8 meV in the second, and that gain is counted. One that runs out of steps may have up to 50 meV left. The size correction (after Kumagai and Oba) uses a static permittivity of 8.2 to 9.2 by axis.", "The remaining notes are on the crystal's structure and ground state.", "r²SCAN puts Cu's and Ag's filled d levels too high, so such a compound's gap is typically 0.6 to 1.1 eV too narrow, and can close."], "caution": "Some of these results are doubtful; see the notes after them.", "structure": {"cell": {"a": 7.311, "b": 6.41, "c": 6.116}, "sites": [["Cu", "4b", 0.248, 0.1717, 0], ["Zn", "2a", 0, 0.3483, 0.4908], ["Si", "2a", 0, 0.6702, 0.9897], ["S", "2a", 0, 0.3553, 0.8738], ["S", "2a", 0, 0.6804, 0.3405], ["S", "4b", 0.2371, 0.8341, 0.8712]], "relaxed_in": "r²SCAN", "starting_structure": "a measured one from the Crystallography Open Database"}, "values": {"host_band_gap_eV": 2.67, "stable_charges": [0, -1], "transition_levels": [{"charges": "0/-1", "above_valence_band_eV": 0.16, "below_conduction_band_eV": 2.51, "kind": "shallow acceptor"}], "formation_energy_with_fermi_level_at_valence_band_top_eV": {"0": 0.86, "-1": 1.02}, "formation_energy_with_fermi_level_in_mid_gap_eV": -0.32, "growth_for_these_energies": {"favours_the_defect": "most", "chemical_potentials_from_elements_at_0_K_eV": {"Cu": -0.35}, "in_equilibrium_with": ["solid SiS₂ from the Materials Project", "solid ZnS from the Materials Project", "solid Cu₃SiS₄ from Alexandria"]}, "opposite_growth": {"chemical_potentials_from_elements_at_0_K_eV": {"Cu": 0.0}, "in_equilibrium_with": ["elemental Cu"], "adds_to_formation_energy_eV": 0.35}}, "ground_state": {"method": "r²SCAN", "program": "our DFT code", "energy_above_hull_meV_per_atom": 0, "magnetic_order": "none"}, "notes_on_the_results": {"notes": ["Aligned by the mean electrostatic potential, HSE06's valence-band top lies 0.72 eV below r²SCAN's, and its conduction-band bottom 0.14 eV above r²SCAN's, whose gap is 1.80 eV with the supercell's settings. Unless it is said below, a deep level stays put while those edges move, so its depth changes by that edge's shift.", "The level (0/−1) is shallow: no deeper state of its hole was found by a search that began in PBEsol, and a hydrogen-like model with a calculated band mass of 0.88 free-electron masses binds it by roughly 0.16 eV.", "At a charge of −1, its 4 nearest S (at first 2.27 to 2.30 Å away) move about 0.05 Å inwards.", "With the Fermi level less than 1.65 eV below the conduction-band bottom its energy is below zero, so it would form until it had pushed the Fermi level back.", "HSE06 often makes so wide a gap too narrow, by a few tenths of an eV or, in the widest, by over 2 eV, so levels may lie further from one edge or both than is given, and one just inside the true gap may be missed. The edges' error also passes into the formation energies of charged states, and of those with a shallow or localised carrier.", "Another form of this crystal is 2 meV per atom lower, so this one may be unstable to a distortion that this supercell can't hold."]}, "run_times": {"this_property": ["Our DFT code, r²SCAN single point (16 atoms, 36 k-points): 14 s on 4 vCPUs (AMD EPYC).", "Our DFT code, HSE06 single point with band energies (16 atoms, 36 k-points, bands at 1 k-point): 91 s on 16 vCPUs (AMD EPYC).", "Our DFT code, r²SCAN single point with band energies (16 atoms, 64 k-points, bands at 4 k-points): 20 s on 4 vCPUs (AMD EPYC).", "Our DFT code, r²SCAN DFPT Γ-point phonons, permittivity and Born charges with their ground state (16 atoms, 54 k-points, 54-point k-mesh for the density and further k-points of its own for the field's response): 68 s on 16 vCPUs (AMD EPYC).", "pydefect, finite-size charge corrections, 5 runs: 2 s each on 4 vCPUs (AMD EPYC), summing to 10 s.", "Its runs, timed or not, include those on the perfect crystal, and any on an element, but not those behind its hull of competing phases."]}}